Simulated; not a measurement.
{"formula": "Zr3RuRh2", "space_group": "P4/mmm", "property": "Mössbauer parameters", "of": {"nucleus": "99Ru"}, "method": {"name": "r²SCAN", "program": "dft", "known_error": "In our tests its isomer shifts missed 11 measured ones by 0.06 mm/s on average, of a range of 1.9."}, "notes": ["The parameters are for atoms at rest. Velocities are for the γ ray of 89.4 keV. The coupling is eQVzz, for the excited level's tabulated quadrupole moment Q of +231 mb (Stone, IAEA, INDC(NDS)-0833, 2021).", "The isomer shift is against Ru metal, from the density at the nucleus by a straight line that is fitted to the measured shifts of 11 sites. Four of those are complex ions, which we calculated in salts of our own choice. We haven't compared this nucleus's calculated couplings with measured ones."], "values": {"sites": {"Ru": {"isomer_shift_mm_per_s": -0.03, "quadrupole_coupling_mm_per_s": 0.1, "Vzz_1e21_V_per_m2": 1.29, "asymmetry": 0, "Vzz_axis": "along c"}}}, "structure": {"cell": {"a": 3.269, "c": 9.841}, "sites": [["Zr", "1a", 0, 0, 0], ["Zr", "2g", 0, 0, 0.3346], ["Ru", "1d", 0.5, 0.5, 0.5], ["Rh", "2h", 0.5, 0.5, 0.1672]], "relaxed_in": "r²SCAN", "starting_structure": "a calculated one from the Alexandria database"}, "ground_state": {"method": "r²SCAN", "program": "dft", "energy_above_hull_meV_per_atom": 53, "magnetic_order": "none"}, "notes_on_the_results": {"notes": ["By Löwdin's projections, Ru's d orbitals hold 7.44 electrons, and dxy + dx²−y² − (dxz + dyz)/2 − dz² is −0.05, with z along the axis of Vzz. These counts move charge from anions to cations, so they compare only between sites with like neighbours, and to about 0.03 electron. A positive imbalance makes Vzz more positive, but uneven p orbitals, which aren't counted, often outweigh it."]}, "run_times": {"this_property": ["r²SCAN single point with electric field gradients (6 atoms, 3,888 k-points): 12 s on 16 vCPUs (AMD EPYC).", "r²SCAN single point with electric field gradients (6 atoms, 1,800 k-points): 20 s on 4 vCPUs (AMD EPYC).", "r²SCAN single point (6 atoms, 864 k-points): 16 s on 4 vCPUs (AMD EPYC).", "Together these used 5.6 vCPU-minutes."]}}